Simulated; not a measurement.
{"formula": "TaMnPt2", "space_group": "P4/mmm", "property": "magnetic ground state among collinear orders", "method": {"name": "r²SCAN", "program": "dft", "known_error": "On metals of V to Ni other than oxides and halides in our tests, it told rightly whether a magnet has a net moment or is an antiferromagnet in 82 of 96, made strong magnets' net moments 14% too large on average, and gave moments to 13 of 22 that have no magnetic order. Its competing phases and elements may have used any of our builds. Put on one zero, their energies agreed within 0.13 meV per atom in nine of ten, but about one magnetic run in fifty ended in another state."}, "notes": ["The moments are spins alone, and a site's is that within a sphere whose radius is about 0.4 of its atom's shortest bond.", "The values with spin–orbit coupling rest on a further run, with no atom moved and the spins started along c. All the others leave it out.", "Moments that are too large can reverse the polarisation's sign, as they do in iron.", "In our tests r²SCAN made most magnetic metals' net moments too large, a few by over half. A weak moment can be several times too large, and even a large one may not be real.", "The magnetic orders were compared without spin–orbit coupling, which is strong on Ta, and can change which is lowest."], "caution": "Some of these results are doubtful; see the notes after them.", "structure": {"cell": {"a": 3.895, "c": 3.969}, "sites": [["Ta", "1a", 0, 0, 0], ["Mn", "1c", 0.5, 0.5, 0], ["Pt", "2e", 0, 0.5, 0.5]], "relaxed_in": "r²SCAN", "starting_structure": "a calculated one from the Alexandria database"}, "values": {"magnetic_order": "ferrimagnetic", "kind_of_order_is_decided_in_this_method": true, "net_moment_μB_per_formula_unit": 1.99, "magnetisation_T": 0.38, "site_moments_μB": {"Ta": -0.72, "Mn": 3.11}, "spin_polarisation_at_fermi_level_percent": -66, "with_spin_orbit": {"sizes_of_spin_moments_μB": {"Ta": 0.69, "Mn": 3.11}, "net_spin_moment_μB_per_formula_unit": 2.04}, "without_it_on_the_same_k_points": {"sizes_of_spin_moments_μB": {"Ta": 0.72, "Mn": 3.11}, "net_spin_moment_μB_per_formula_unit": 1.99}, "list_of_orders": [{"order": "parallel spins on Mn with Ta opposed", "energy_meV_per_magnetic_atom": 0}, {"order": "spins opposed in none of the Mn–Mn pairs at 3.89 Å and half at 3.97 Å", "energy_meV_per_magnetic_atom": 92}, {"order": "spins opposed in none of the Mn–Mn pairs at 3.89 Å and all at 3.97 Å", "energy_meV_per_magnetic_atom": 119}, {"order": "spins opposed in all of the Mn–Mn pairs at 3.89 Å and none at 3.97 Å", "energy_meV_per_magnetic_atom": 225}]}, "ground_state": {"method": "r²SCAN", "program": "dft", "energy_above_hull_meV_per_atom": 103}, "notes_on_the_results": {"notes": ["By their coarse meshes of k-points, the list's energies can be several meV off.", "The polarisation is averaged over about 0.1 eV, and is negative since it favours the minority spin.", "Another structure of this formula, one from Alexandria in space group I4/mmm, lies 66 meV per atom below the crystal.", "This is the lowest state found from eight collinear starts. The list's distances and energies, per Mn, are from rougher runs with fewer k-points, on the structure relaxed from parallel spins. With the two compared states relaxed and with the full k-points, the best other state of short period whose large spins aren't parallel (spins opposed in none of the pairs at 3.89 Å and all at 3.97 Å) lies 119 meV per Mn higher. An order that turns over less often, as with two layers up and two down, or unevenly, as with one spin in four, lies closer to parallel spins, at +92 meV per Mn in the rougher runs, but isn't counted as the best other state. The list leaves out further states, from +309 up."]}}